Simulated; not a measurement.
{"formula": "Sr2(SO3)(SO4)", "space_group": "Cm", "property": "electronic permittivity and Born charges", "method": {"name": "HSE06 perturbation theory, with the ions held, on the structure from r²SCAN", "program": "dft", "known_error": "In our tests of HSE06 on 19 crystals without moments, the electronic permittivity was typically 2% from the measured one, and at worst 35% too low."}, "notes": ["The indices and the reflectance, at normal incidence, hold well below the gap and above the vibrations, and the polarisability is by Clausius and Mossotti's relation. A single permittivity is a mean over directions, and the single index and the reflectance follow from the mean electronic permittivity. The principal indices are listed lowest first, and the birefringence is their spread.", "Tensors have x along a and y in the plane of a and b, and a Born tensor is that of the atom at its site's listed position, with a row for each direction of the field. An element's sites are numbered in the structure's order.", "The structure's stability wasn't tested in HSE06.", "The remaining notes are on the crystal's structure and ground state.", "The gap in r²SCAN is typically 20 to 30% too narrow, by our tests."], "structure": {"cell": {"a": 8.354, "b": 8.654, "c": 4.893, "beta": 111.24}, "sites": [["Sr", "4b", 0, 0.2286, 0], ["S", "2a", 0.2499, 0, 0.6167], ["S", "2a", 0.7433, 0, 0.3843], ["O", "2a", 0.1758, 0, 0.2929], ["O", "2a", 0.4406, 0, 0.7246], ["O", "2a", 0.8534, 0, 0.7093], ["O", "4b", 0.1959, 0.1425, 0.728], ["O", "4b", 0.3, 0.3567, 0.2588]], "relaxed_in": "r²SCAN", "starting_structure": "a calculated one from the Alexandria database"}, "values": {"electronic_permittivity": 2.56, "refractive_index": 1.6, "principal_refractive_indices": [1.558, 1.618, 1.62], "birefringence": 0.062, "reflectance_below_the_gap": 0.053, "electronic_polarisability_Å3_per_formula_unit": 13.4, "electronic_permittivity_tensor": [[2.46, 0, 0.07], [0, 2.62, 0], [0.07, 0, 2.59]], "born_charges_e": [{"site": "Sr", "mean": 2.55, "tensor": [[2.52, 0.04, 0.13], [0.11, 2.64, -0.01], [0.18, 0.03, 2.49]]}, {"site": "S1", "mean": 3.5, "tensor": [[3.29, 0, 0.3], [0, 3.58, 0], [0.26, 0, 3.64]]}, {"site": "S2", "mean": 2.3, "tensor": [[1.31, 0, -0.11], [0, 2.72, 0], [-0.14, 0, 2.87]]}, {"site": "O1", "mean": -1.56, "tensor": [[-0.98, 0, -0.25], [0, -1.23, 0], [-0.24, 0, -2.47]]}, {"site": "O2", "mean": -1.48, "tensor": [[-1.9, 0, -0.51], [0, -1.32, 0], [-0.47, 0, -1.23]]}, {"site": "O3", "mean": -1.65, "tensor": [[-0.97, 0, -0.28], [0, -1.21, 0], [-0.78, 0, -2.76]]}, {"site": "O4", "mean": -1.53, "tensor": [[-1.45, 0.41, 0.16], [0.37, -1.87, -0.49], [0.14, -0.44, -1.25]]}, {"site": "O5", "mean": -1.58, "tensor": [[-1.44, 0.31, 0.13], [0.77, -2.04, -0.61], [0.37, -0.63, -1.27]]}]}, "ground_state": {"method": "r²SCAN", "program": "dft", "energy_above_hull_meV_per_atom": 89, "magnetic_order": "none"}, "run_times": {"this_property": ["HSE06 single point (11 atoms, 18 k-points): 10 s on 16 vCPUs (Intel Xeon).", "HSE06 DFPT permittivity and Born charges with their ground state (11 atoms, 18 k-points, further k-points of its own for the field's response): 35 s on 16 vCPUs (Intel Xeon).", "Together these used 12 vCPU-minutes."]}}